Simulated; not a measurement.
{"formula": "Na2PtSe2", "space_group": "Cmc2_1", "property": "point defect", "of": {"defect": "Pt on Na's site", "site": ["Na", "4a", 0, 0.0618, 0]}, "method": {"name": "r²SCAN supercell at one k-point, searched from several starting structures in PBEsol, corrected for its size, and set against HSE06's band edges", "program": "VASP 6.6.1, with our DFT code for the band edges and the permittivity, and pydefect 0.10.1 for the correction"}, "notes": ["Where Pt has a partly filled d or f shell, its levels are less sure, since r²SCAN misplaces such a shell.", "The remaining notes are on the crystal's structure and ground state.", "The gap in r²SCAN is typically 20 to 30% too narrow, by our tests."], "caution": "Some of these results are doubtful; see the notes after them.", "values": {"host_band_gap_eV": 1.83, "stable_charges": [1, 0, -1], "transition_levels": [{"charges": "+1/0", "above_valence_band_eV": 0.6, "below_conduction_band_eV": 1.23}, {"charges": "0/-1", "above_valence_band_eV": 1.24, "below_conduction_band_eV": 0.59}], "formation_energy_with_fermi_level_at_valence_band_top_eV": {"+3": 1.25, "+2": 1.15, "+1": 0.7, "0": 1.3, "-1": 2.53}, "formation_energy_with_fermi_level_in_mid_gap_eV": 1.3, "growth_for_these_energies": {"favours_the_defect": "most", "chemical_potentials_from_elements_at_0_K_eV": {"Pt": 0.0, "Na": -1.58}, "in_equilibrium_with": ["elemental Pt", "solid Pt₅Se₄ from the Materials Project"]}, "opposite_growth": {"chemical_potentials_from_elements_at_0_K_eV": {"Pt": -0.71, "Na": -1.73}, "in_equilibrium_with": ["solid Na₂Se from the Materials Project", "solid PtSe₂ from the Materials Project"], "adds_to_formation_energy_eV": 0.55}, "unpaired_electrons": {"+1": 0, "0": 1, "-1": 0}, "capture_of_a_carrier": {"charge_before": 1, "captures": "electron", "zero_phonon_line_eV": 1.23, "relaxation_energy_eV": 0.77, "mean_phonon_energy_meV": null, "huang_rhys_factor": null, "classical_barrier_to_nonradiative_capture_eV": null, "emission_peak_if_radiative_eV": null, "emission_width_at_300_K_eV": null}}, "structure": {"cell": {"a": 3.709, "b": 10.748, "c": 11.309}, "sites": [["Na", "4a", 0, 0.0618, 0], ["Na", "4a", 0, 0.3253, 0.2287], ["Pt", "4a", 0, 0.3632, 0.882], ["Se", "4a", 0, 0.0511, 0.2611], ["Se", "4a", 0, 0.2225, 0.503]], "relaxed_in": "r²SCAN", "starting_structure": "a calculated one from the Materials Project"}, "ground_state": {"method": "r²SCAN", "program": "our DFT code", "energy_above_hull_meV_per_atom": 0, "magnetic_order": "none"}, "notes_on_the_results": {"notes": ["Charges from +3 to −1 were calculated, in a supercell of 50 atoms whose images lie 10.7 Å apart. There, at one mean-value k-point, away from Γ, VASP relaxed 18 defect structures with PBEsol, and then, with r²SCAN, the best at each charge that the defect held. A relaxation stops, often at its first step in the second functional, once it is predicted to gain under 4 meV more in the first or 8 meV in the second, and that gain is counted. One that runs out of steps may have up to 50 meV left. The size correction (after Kumagai and Oba) uses a static permittivity of 7.9 to 16.2 by axis. Of two sites it is on the one that is lowest at a charge of +1, by 0.27 eV in PBEsol. Its other charges were started only there, and on another site its levels may differ.", "Aligned by the mean electrostatic potential, HSE06's valence-band top lies 0.44 eV below r²SCAN's, and its conduction-band bottom 0.26 eV above r²SCAN's, whose gap is 1.13 eV with the supercell's settings. These values leave out spin–orbit coupling, which narrows the ground state's gap by 0.02 eV. Unless it is said below, a deep level stays put while those edges move, so its depth changes by that edge's shift.", "At a charge of +1, it has 4 Se at 2.50 to 2.59 Å and 1 Pt at 2.94 Å, where Na had 5 Se at 2.95 to 3.06 Å and 3 Pt at 3.13 to 3.50 Å (of which 2 Pt are now 3.42 to 3.86 Å away and 1 Se is now 3.51 Å away), and lies 0.5 Å off the site, and 2 Se atoms have moved 0.5 to 0.7 Å towards the defect's site. At a charge of 0, with one unpaired electron and 57% of the atoms' spin on two Pt, it has 2 Se at 2.43 Å, 1 Na at 2.77 Å and 2 Pt at 2.83 Å, where Na had 5 Se at 2.95 to 3.06 Å and 3 Pt at 3.13 to 3.50 Å (of which 1 Pt is now 3.83 Å away and 3 Se are now 3.38 to 4.18 Å away), and lies 1.4 Å off the site. At a charge of −1, it has 2 Se at 2.43 Å, 1 Na at 2.75 Å and 2 Pt at 2.96 Å, where Na had 5 Se at 2.95 to 3.06 Å and 3 Pt at 3.13 to 3.50 Å (of which 1 Pt is now 3.83 Å away and 3 Se are now 3.36 to 4.17 Å away), and lies 1.4 Å off the site.", "At a charge of +3 it or the atoms near it can rearrange, but the best such structure that was found misses being stable by 0.55 eV where it comes nearest: it has 5 Se at 2.52 to 2.85 Å and 2 Pt at 2.86 to 3.58 Å, where Na had 5 Se at 2.95 to 3.06 Å and 3 Pt at 3.13 to 3.50 Å (of which 1 Pt is now 3.34 Å away).", "At a charge of +1 the defect can capture an electron from the conduction-band bottom, which frees 1.23 eV. The atoms then rearrange, by 30.8 amu^½ Å in mass-weighted distance, and give 0.77 eV to phonons, so the emission peaks at 0.45 eV. Of that relaxation, 0.10 eV is the correction for the cell's size, mostly for the ions' polarisation beyond it. The motion and its forces are only those within the cell. An atom moves by 1.5 Å or more, so that distance is too long if a like site lies nearer. By the forces that set off that motion, the phonons' mean energy is 8 meV, and so the Huang–Rhys factor is 97. That makes the band 0.19 eV wide at half its height in the cold, and 0.47 eV at 300 K. The two states' parabolas cross 0.07 eV up, which is the classical barrier to capture without light. Any error in HSE06's gap passes into these energies. One pair of parabolas doesn't describe so long a move, so the phonons' energy, the Huang–Rhys factor and the barrier can't be trusted. By these energies so much of what the capture frees goes to phonons that it would hardly give light, so its peak and width are only for information. In our tests in GaN, this method's emission peaks were 0.15 to 0.9 eV too low.", "At a charge of +2, where it isn't stable, the last carriers may be the band's own, which only so small a cell holds near the defect. The size correction reaches 1.6 eV, so the energy at a charge of +3 is less sure. Only the nearest neighbours are listed, so longer bonds may be left out.", "The remaining notes are on the crystal's structure and ground state.", "An estimate puts this formula's other structure higher. It rests on a stored DFT result in our DFT code's r²SCAN+rVV10, shifted by a fit to the scale of our DFT code's r²SCAN. Only the shift depends on a structure that a learned potential relaxed."], "on_the_method": {"known_error": "This sort of defect wasn't checked systematically, but donors' levels deeper than 0.1 eV were 0.4 eV from measured ones on average, and anion vacancies' 0.6 eV; formation energies were 0.5 eV off for Schottky and Frenkel pairs, nearly all in halides, and a like calculation of neutral oxygen vacancies was 0.8 eV off."}}, "run_times": {"this_property": ["Our DFT code, r²SCAN single point (10 atoms, 48 k-points): 9 s on 4 vCPUs (AMD EPYC).", "Our DFT code, HSE06 single point with band energies (10 atoms, 96 k-points, bands at 4 k-points): 2.0 min on 16 vCPUs (AMD EPYC).", "Our DFT code, r²SCAN single point with band energies (10 atoms, 96 k-points, bands at 4 k-points): 14 s on 4 vCPUs (AMD EPYC).", "Our DFT code, r²SCAN DFPT Γ-point phonons, permittivity and Born charges with their ground state (10 atoms, 80 k-points, further k-points of its own for the field's response): 51 s on 16 vCPUs (AMD EPYC).", "pydefect, finite-size charge corrections, 20 runs: 2 to 5 s each on 4 vCPUs, summing to 44 s.", "Its runs, timed or not, include those on the perfect crystal, and any on an element, but not those behind its hull of competing phases."]}}